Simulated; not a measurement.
{"formula": "Ba2YTiO6", "space_group": "Fm-3m", "property": "orbital make-up of the electronic states", "method": {"name": "r²SCAN, with Löwdin's projections of the states", "program": "our DFT code", "known_error": "In our tests on 61 crystals, our DFT code and VASP agreed within 0.05 eV on a centre and 1 point on a share nine times in ten, but another choice of orbitals often changes a share by 10 to 60% of itself, and typically moves a centre by 0.1 eV, or by 0.3 for an early metal's d and 0.7 for a metal's p."}, "notes": ["Our DFT code projects the states on free atoms' orbitals, made orthogonal by Löwdin's method, and our own script averages over energy, so counts and shares are approximate.", "A shell's centre is the mean energy of the middle 80% of its filled states, over all its element's atoms, and its marks are the means around their 10% and 90% points. Its count includes its share of the bonds, so a formally empty shell has one too.", "What a shell has below the lowest energy that is counted, as in the 2s bands of N, O and F, is left out, so its count can be short.", "Energies are from the Fermi level, and states are counted down to −12 eV, or −17 for Ba 5p. A shell may have gaps between its marks, so its centre is a mean and needn't be a level. Weight in a distant band can pull a mark far out, and the centre too.", "Densities of states are of both spins, and are converged to about 5%, except beside narrow peaks and in dips. Those at the Fermi level are averaged over about 0.1 eV, so beside a steep edge they take in its tail.", "The rest of the states lies in shells that aren't named, such as most elements' outer s, or in no orbital, as between the atoms. Most metals' empty p shells aren't projected on, so their neighbours' counts and shares take in part of that weight.", "The empty d shell of Ba is projected on for the shares, and not for the counts.", "The d shells of Ba and Y are wide enough to take in part of the neighbours' states, so their weight in the filled states and at the Fermi level can be too high.", "These states are calculated without spin–orbit coupling, which would split Ba 5p.", "The remaining notes are on the crystal's structure and ground state.", "r²SCAN can give a metal moments that are too large, or that the real one lacks, and can choose the wrong order."], "caution": "The crystal's structure or ground state is in some doubt; see the notes after the results.", "values": {"filled_shells": {"Ba 5p": {"electrons_per_atom": 5.9, "centre_eV": -10.63, "lower_mark_eV": -10.9, "upper_mark_eV": -10.0}, "Y 4d": {"electrons_per_atom": 1.3, "centre_eV": -2.23, "lower_mark_eV": -5.4, "upper_mark_eV": -0.8}, "Ti 3d": {"electrons_per_atom": 1.9, "centre_eV": -2.66, "lower_mark_eV": -3.2, "upper_mark_eV": -2.0}, "O 2p": {"electrons_per_atom": 5.0, "centre_eV": -1.61, "lower_mark_eV": -3.0, "upper_mark_eV": -0.4}}, "states_at_the_fermi_level_per_eV_per_atom": 0.45, "mean_states_per_eV_per_atom_in_ranges_from_the_fermi_level": {"−1.5 to 0 eV": 1.03, "−0.3 to 0 eV": 0.77, "0 to 0.3 eV": 0.32, "0 to 1.5 eV": 0.067}, "shares_at_the_fermi_level_percent": {"O 2p": 95, "Ba 5d": 2, "the rest": 2}, "states_at_the_fermi_level_per_eV_per_atom_of_its_element": {"Ba 5d": 0.047, "Y 4d": 0.021, "Ti 3d": 0.01, "O 2p": 0.71}}, "structure": {"cell": {"a": 8.39}, "sites": [["Ba", "8c", 0.25, 0.25, 0.25], ["Y", "4a", 0, 0, 0], ["Ti", "4b", 0.5, 0.5, 0.5], ["O", "24e", 0.2659, 0, 0]], "relaxed_in": "r²SCAN", "starting_structure": "a calculated one from the Alexandria database"}, "ground_state": {"method": "r²SCAN", "program": "our DFT code", "energy_above_hull_meV_per_atom": 74, "magnetic_order": "ferromagnetic"}, "notes_on_the_results": {"notes": ["Within 1.5 eV of the Fermi level the density of states, per eV and atom and averaged over about 0.1 eV, is highest (1.51) at −0.55 eV. It stays above half of that from −1.43 to −0.12 eV. Within 1.5 eV of the Fermi level it is lowest (0.000) at the upper end of that range.", "The remaining notes are on the crystal's structure and ground state.", "The crystal's carriers and moments are those of holes in its anions' p bands. A functional without exact exchange spreads such holes too far, and so can a hybrid on the same symmetric structure. A real crystal would probably trap them, on single anions or in bonds between two, and not be a magnetic metal."]}, "run_times": {"this_property": ["Our DFT code, r²SCAN single point with density of states, 2 runs (10 atoms, 8×8×8 k-mesh, 14×14×14 k-mesh for the density of states, spin-polarised): 16 to 20 s each on 16 vCPUs (AMD EPYC).", "Of these, the runs added for the analysis of the shells (methods run: r²SCAN) used 4.3 vCPU-minutes.", "Of these, the runs added for the analysis of the Fermi level (methods run: r²SCAN) used 5.3 vCPU-minutes.", "A calculation may also rest on runs that weren't added for it."]}}